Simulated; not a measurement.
{"formula": "Cd(H2PO4)2·2H2O", "space_group": "P2_1/c", "property": "Bader charges", "method": {"name": "r²SCAN+rVV10, with Bader's analysis of the density", "program": "our DFT code", "known_error": "In our tests on over 100 crystals, our DFT code's and VASP's mean charges of an element differed by 0.01 e in the median, and by about 0.3 e at most, in perchlorates, where our DFT code's match a calculation with all the electrons."}, "notes": ["Sites are numbered by element in the order of the structure's list, and are given only where an element's atoms differ by 0.05 e or more.", "A Bader charge is not an oxidation state: in a salt it's usually smaller, and in an alloy it also counts how the atoms share the space.", "Our own script averages the atoms' charges, and gives any maximum of the density on a bond between two like atoms of a non-metal or metalloid to those atoms.", "The remaining notes are on the crystal's structure and ground state.", "The gap in r²SCAN+rVV10 is typically 20 to 30% too narrow, by our tests."], "structure": {"cell": {"a": 5.278, "b": 10.446, "c": 8.82, "beta": 125.3}, "sites": [["Cd", "2a", 0, 0, 0], ["H", "4e", 0.1315, 0.2272, 0.5193], ["H", "4e", 0.3702, 0.5792, 0.31], ["H", "4e", 0.3799, 0.0449, 0.7125], ["H", "4e", 0.4272, 0.6058, 0.0808], ["P", "4e", 0.0847, 0.7175, 0.8304], ["O", "4e", 0.043, 0.1765, 0.866], ["O", "4e", 0.1491, 0.6403, 0.3646], ["O", "4e", 0.1587, 0.1784, 0.6278], ["O", "4e", 0.3852, 0.6363, 0.9609], ["O", "4e", 0.5141, 0.0378, 0.2351]], "relaxed_in": "r²SCAN+rVV10", "starting_structure": "a calculated one from the Materials Project"}, "values": {"mean_charges_e": {"Cd": 1.45, "H": 0.66, "P": 3.88, "O": -1.45}, "charges_of_unlike_sites_e": {"O1": -1.52, "O2": -1.52, "O3": -1.48, "O4": -1.47, "O5": -1.26}, "mean_basin_volumes_Å3": {"Cd": 14.5, "H": 1.4, "P": 2.9, "O": 16.7}}, "ground_state": {"method": "r²SCAN+rVV10", "program": "our DFT code", "energy_above_hull_meV_per_atom": 0, "magnetic_order": "none"}, "run_times": {"this_property": ["Our DFT code, r²SCAN+rVV10 single point with Bader charges (42 atoms, 108 k-points): 26 s on 16 vCPUs (AMD EPYC)."]}}